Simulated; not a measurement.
{"formula": "Co2AlSi2", "space_group": "P-3m1", "property": "vacancy", "of": {"defect": "Al vacancy", "charge": 0}, "method": {"name": "r²SCAN supercell, relaxed in a fixed cell", "program": "dft", "known_error": "In 25 pure metals the vacancy's energy was 0.3 eV from the measured one on average and up to 1.1 eV off; no alloy or metallic compound was checked, and of magnetic compounds only two oxides, whose O vacancies were 0.3 and 0.9 eV too high."}, "notes": ["It is in a supercell of 70 atoms that repeats every 10.0 Å.", "In the compound the chemical potential of Al is at most its element's, and wherever it is lower, the vacancy costs less by as much.", "The remaining notes are on the crystal's structure and ground state.", "A real form can lie above another if it is made at high pressure or temperature. DFT can also misrank two forms, as r²SCAN puts rutile above anatase, and hcp Co above bcc.", "r²SCAN puts the magnetic metals Cr, Fe and Co too low in energy beside many of their compounds, so one that has been made can seem unstable, most of all where that element is among its competing phases."], "values": {"formation_energy_with_its_atom_put_in_its_element_eV": 2.44, "the_same_with_no_atom_moved_eV": 2.59, "element_as": "fcc Al (space group Fm-3m)", "change_of_net_moment_muB": 0.0}, "structure": {"cell": {"a": 3.894, "c": 4.583}, "sites": [["Co", "2d", "1/3", "2/3", 0.1618], ["Al", "1a", 0, 0, 0], ["Si", "2d", "1/3", "2/3", 0.6519]], "relaxed_in": "r²SCAN", "starting_structure": "a calculated one from the Materials Project"}, "ground_state": {"method": "r²SCAN", "program": "dft", "energy_above_hull_meV_per_atom": 31, "magnetic_order": "none"}, "notes_on_the_results": {"notes": ["Relaxing moves the nearest atoms: 6 Co by 0.07 Å inwards on average; 6 Si by 0.02 Å inwards on average.", "A learned potential (PET-OMat) gave DFT its first guess, and found no other low minimum by pushing the atoms around this vacancy.", "The remaining notes are on the crystal's structure and ground state.", "The crystal lies 31 meV per atom above another structure of this formula, one from our own calculations in space group P3m1."]}, "run_times": {"this_property": ["The learned potential PET-OMat, relaxations of a supercell with a vacancy (69 atoms, 1 defect position): 27 s on 16 vCPUs (AMD EPYC).", "r²SCAN relaxation in a fixed cell, 2 runs (3×3×3 k-mesh, 4 steps): 44 s (70 atoms) and 53 s (69 atoms) on 16 vCPUs (AMD EPYC).", "r²SCAN single point, 4 runs (69 atoms): from 38 s (3×3×3 k-mesh) to 3.2 min (180 k-points) on 16 vCPUs (AMD EPYC), summing to 6.7 min.", "r²SCAN single point, 2 runs (5 atoms): 6 s (378 k-points) and 24 s (2,520 k-points) on 4 vCPUs (AMD EPYC).", "Together these used 2.4 vCPU-hours.", "Its runs, timed or not, include those on the perfect crystal, but not any shared ones behind its element's energy."]}}